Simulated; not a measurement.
{"formula": "Rb2UBr6", "space_group": "P2_1/c", "property": "Bader charges", "method": {"name": "r²SCAN+U (U = 1 eV on uranium), with Bader's analysis of the density", "program": "our DFT code", "known_error": "In our tests on over 100 crystals, our DFT code's and VASP's mean charges of an element differed by 0.01 e in the median, and by about 0.3 e at most, in perchlorates, where our DFT code's match a calculation with all the electrons."}, "notes": ["A Bader charge is not an oxidation state: in a salt it's usually smaller, and in an alloy it also counts how the atoms share the space.", "Our own script averages the atoms' charges, and gives any maximum of the density on a bond between two like atoms of a non-metal or metalloid to those atoms.", "The values leave out spin–orbit coupling.", "The remaining notes are on the crystal's structure and ground state.", "The ground state's moments on uranium are the spins alone, without the orbital moments that spin–orbit coupling brings. The real moments on uranium, and their order, may be quite different, or they may vanish.", "An order of f orbitals can distort a crystal far more here than it really does.", "In our tests on UO₂, CeO₂ and CeF₃, the gap in r²SCAN+U was about 1 to 3 eV too narrow (against the measured gaps in Chen and Kaltsoyannis, J. Phys. Chem. C 126, 11426, 2022; Lukens et al., Chemical Science, 2023; and Itoh et al., Journal of Luminescence, 2009).", "With spin–orbit coupling a gap in r²SCAN+U is usually too narrow, so it needn't be nearer the real one than the gap without.", "r²SCAN+U can choose the wrong magnetic order, or give one to a crystal that really has none."], "caution": "The crystal's structure or ground state is in some doubt; see the notes after the results.", "values": {"mean_charges_e": {"Rb": 0.87, "U": 2.25, "Br": -0.67}, "mean_basin_volumes_Å3": {"Rb": 29.9, "U": 20.0, "Br": 43.5}}, "structure": {"cell": {"a": 7.67, "b": 8.378, "c": 13.167, "beta": 124.2}, "sites": [["Rb", "4e", 0.2733, 0.0748, 0.7467], ["U", "2a", 0, 0, 0], ["Br", "4e", 0.1754, 0.0162, 0.2506], ["Br", "4e", 0.2213, 0.7169, 0.0352], ["Br", "4e", 0.3371, 0.1844, 0.0388]], "relaxed_in": "r²SCAN+U (U = 1 eV on uranium)", "starting_structure": "a calculated one from the Materials Project"}, "ground_state": {"method": "r²SCAN+U", "program": "our DFT code", "energy_above_hull_meV_per_atom": 0, "magnetic_order": "ferromagnetic", "kind_of_order_is_decided_in_this_method": false}, "notes_on_the_results": {"notes": ["The basins leave out 3% of the cell, where the density is under 0.001 electrons per bohr³.", "The remaining notes are on the crystal's structure and ground state.", "The crystal's relaxation moved far from the starting structure.", "The crystal's relaxation began in space group P4/mnc with 18 atoms in the primitive cell, and didn't keep that symmetry.", "The magnetic order is undecided, since the lowest states are too close to rank with confidence. The spins lie 7.7 Å or more apart and hardly couple, so they would be paramagnetic at all but the lowest temperatures.", "The gap depends on the order: in r²SCAN+U and on the same k-points, another state, with opposed spins and no net moment, has a gap that is 0.07 eV wider."]}, "run_times": {"this_property": ["Our DFT code, r²SCAN+U single point with Bader charges (18 atoms, 60 k-points, spin-polarised): 31 s on 16 vCPUs (AMD EPYC)."]}}